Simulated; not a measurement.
{"formula": "Th2Pd", "space_group": "I4/mcm", "property": "phonon-limited electrical resistivity", "method": {"name": "Harmonic phonons and their coupling to the electrons by linear response in PBEsol, with spin–orbit coupling, and then the Boltzmann equation, whose result our own script scales to the converged plasma energy", "program": "dft", "known_error": "In our tests on 16 heavy metals it gave 0.6 to 1.3 times the measured resistivities, and typically 0.85 times."}, "notes": ["The mesh of phonons stands for a supercell 12 Å wide. The electrons' smearing of 0.4 eV, with which the phonons were calculated, can hide a weak charge-density wave. For the sums over the Fermi surface, the phonons and their coupling were interpolated onto a much denser mesh.", "The resistivity that is given without an axis is the inverse of the conductivity's mean over directions, the mean free path is a mean too, and the plasma energy a root mean square.", "Spin fluctuations are left out, and if they are strong here they would add to the resistivity.", "In our tests on 19 superconductors, which were without spin–orbit coupling, λ in PBEsol missed the value inferred from experiment by a factor of 1.4 on average.", "It's in PBEsol since we don't run r²SCAN's linear response with spin–orbit coupling."], "caution": "Some of these results are doubtful; see the notes after them.", "values": {"resistivity_300K_microohm_cm": 69, "resistivity_by_axis_300K_microohm_cm": {"a": 73, "c": 62}, "resistivity_rise_300K_percent_per_K": 0.34, "resistivity_77K_microohm_cm": 15, "resistivity_of_8nm_wire_along_best_of_three_axes_300K_microohm_cm": 76, "current_weighted_mean_free_path_300K_nm": 2.5, "drude_lifetime_300K_fs": 6.5, "electronic_thermal_conductivity_by_wiedemann_franz_300K_W_per_m_K": 11, "plasma_energy_eV": 3.3, "plasma_energy_by_axis_eV": {"a": 3.2, "c": 3.5}, "root_mean_square_fermi_speed_1e6_m_per_s": 0.3, "states_of_both_spins_at_fermi_level_per_eV_per_atom": 1.16, "electron_phonon_coupling_lambda": 0.66, "transport_electron_phonon_coupling": 0.64, "phonon_energy_below_which_half_of_the_transport_coupling_lies_meV": 8.6, "phonon_energy_below_which_half_of_the_resistivity_at_77K_lies_meV": 8.5}, "structure": {"cell": {"a": 7.326, "c": 5.953}, "sites": [["Th", "8h", 0.1625, 0.6625, 0], ["Pd", "4a", 0, 0, 0.25]], "relaxed_in": "r²SCAN", "starting_structure": "a measured one from the Crystallography Open Database"}, "ground_state": {"method": "r²SCAN", "program": "dft", "energy_above_hull_meV_per_atom": 1, "magnetic_order": "none"}, "notes_on_the_results": {"notes": ["The values aren't for the structure given, but for the one to which it relaxes again in PBEsol without spin–orbit coupling, where its volume is 4.3% smaller.", "In μΩ cm, the resistivity is 1207 times the transport coupling, λ_tr, over the square of the plasma energy in eV, times 0.99 for how fully 300 K excites the phonons, and times 0.98 for the rest: the current favours the states that scatter least, and the bands change within kT of the Fermi level. The rise with temperature and the value at 77 K are by Ziman's formula, which at 77 K lay 10 to 80% above the full Boltzmann equation in our tests.", "The mean free path is so short that a real crystal's resistivity would begin to saturate, below the value given. The wire is a square one along c, the best of three directions at right angles, whose walls scatter every electron diffusely. Wires in other directions may differ: in our two tests on cubic metals, they gave up to 7% more in NiAl, and about twice as much in ReO₃.", "The mean free path isn't scaled to the converged plasma energy, and its convergence with the mesh for the Fermi surface wasn't checked. With an eighth of the points on the mesh for the Fermi surface, the resistivity comes out within 1%, and the wire's differs by 1%. The full mesh's density of states is within 3% of the converged one. The phonons' own mesh wasn't refined."]}, "run_times": {"this_property": ["PBEsol single point, 2 runs (6 atoms): 6 s (4×4×4 k-mesh) and 18 s (9×9×9 k-mesh) on 4 vCPUs (Intel Xeon).", "PBEsol relaxation (6 atoms, 256 k-points, 5 steps): 13 s on 4 vCPUs (Intel Xeon 6975P-C).", "PBEsol+SOC DFPT electron–phonon coupling with its ground state, Boltzmann resistivity and Eliashberg equations (6 atoms, 6×6×6 k-mesh, 2×2×2 q-mesh, 18×18×18 fine k- and q-mesh): 34 min on 60 vCPUs (Intel Xeon).", "Together these used 34 vCPU-hours."]}}